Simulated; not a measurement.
{"formula": "V15Al", "space_group": "Pm-3m", "property": "electric field gradients and quadrupole couplings", "method": {"name": "r²SCAN", "program": "dft", "known_error": "In our tests on 74 crystals, none a known magnet or with a U, 83 quadrupole couplings lay typically 10% from the measured ones, but small ones can be far off, and in four salts with nearly degenerate d orbitals Fe's Mössbauer splittings were mostly 1.6 to 3 times too large."}, "notes": ["The gradients are for atoms at rest. Vzz is the tensor's principal value of largest size. A coupling is the size of eQVzz/h, for the isotope's tabulated quadrupole moment Q (Stone, IAEA, INDC(NDS)-0833, 2021). A site's number counts its element's sites in the structure's order."], "caution": "Some of these results are doubtful; see the notes after them.", "values": {"sites": {"V1": {"Vzz_1e21_V_per_m2": -1.15, "asymmetry": 0.0, "Vzz_axis": "along ⟨111⟩ (towards a neighbouring V)", "isotope": "51V", "quadrupole_coupling_size_MHz": 1.44, "highest_NQR_line_MHz": 0.31}, "V2": {"Vzz_1e21_V_per_m2": 4.25, "asymmetry": 0.02, "Vzz_axis": "along ⟨100⟩", "isotope": "51V", "quadrupole_coupling_size_MHz": 5.34, "highest_NQR_line_MHz": 1.15}, "V3": {"Vzz_1e21_V_per_m2": -1.21, "asymmetry": 0.03, "Vzz_axis": "at 59° to its shortest bond (to V)", "isotope": "51V", "quadrupole_coupling_size_MHz": 1.52, "highest_NQR_line_MHz": 0.325}, "V4": {"Vzz_1e21_V_per_m2": 1.53, "asymmetry": 0.41, "Vzz_axis": "along ⟨111⟩ (along its bonds to Al and V)", "isotope": "51V", "quadrupole_coupling_size_MHz": 1.92, "highest_NQR_line_MHz": 0.404}, "Al": {"Vzz_1e21_V_per_m2": -0.12, "asymmetry": 0.0, "isotope": "27Al", "quadrupole_coupling_size_MHz": 0.432, "highest_NQR_line_MHz": 0.13}}}, "structure": {"cell": {"a": 6.005}, "sites": [["V", "1a", 0, 0, 0], ["V", "3c", 0, 0.5, 0.5], ["V", "3d", 0.5, 0, 0], ["V", "8g", 0.2435, 0.2435, 0.2435], ["Al", "1b", 0.5, 0.5, 0.5]], "relaxed_in": "r²SCAN", "starting_structure": "a guess, made by putting other elements into another crystal's structure, and relaxing or resizing it with learned potentials"}, "ground_state": {"method": "r²SCAN", "program": "dft", "energy_above_hull_meV_per_atom": 17, "magnetic_order": "antiferromagnetic", "kind_of_order_is_decided_in_this_method": false}, "notes_on_the_results": {"notes": ["By Löwdin's projections, V2's d orbitals hold 4.00 electrons, and dxy + dx²−y² − (dxz + dyz)/2 − dz² is +0.15, with z along the axis of Vzz; V3's d orbitals hold 4.03 electrons, and dxy + dx²−y² − (dxz + dyz)/2 − dz² is −0.01, with z along the axis of Vzz; V4's d orbitals hold 4.02 electrons, and dxy + dx²−y² − (dxz + dyz)/2 − dz² is +0.08, with z along the axis of Vzz. These counts move charge from anions to cations, so they compare only between sites with like neighbours, and to about 0.03 electron. A positive imbalance makes Vzz more positive, but uneven p orbitals, which aren't counted, often outweigh it.", "The structure's symmetry would allow no gradient at V1, but the magnetic order, or a distortion too slight to be shown, breaks that symmetry.", "At Al, a coarser mesh of k-points may change the gradient by up to a quarter, or by 0.04 × 10²¹ V/m² where it is small.", "The gradients are those of the magnetic state, whose order, uneven filling of the orbitals or slight distortion can give a site a gradient or an asymmetry that the structure's symmetry forbids. Where it makes a site's atoms differ, the largest is given. Vzz runs from +0.80 to +1.53 at V4. An NQR line leaves out the hyperfine field of that order, which would split it.", "The remaining notes are on the crystal's structure and ground state.", "The magnetic order is undecided, since the lowest states are too close to rank with confidence. DFT often gives a metal weak moments that the real one lacks, so this one's may not be real.", "In its magnetic order, a distortion strains the crystal by up to 0.8% and shifts atoms by up to 0.02 Å, which is averaged out in the structure that is given."]}, "run_times": {"this_property": ["r²SCAN single point with electric field gradients, 2 runs (32 atoms, spin-polarised): 72 s (5×5×5 k-mesh) and 1.9 min (6×6×6 k-mesh) on 16 vCPUs (AMD EPYC).", "r²SCAN single point (32 atoms, 8×8×8 k-mesh, spin-polarised): 4.1 min on 16 vCPUs (AMD EPYC).", "Together these used 1.9 vCPU-hours."]}}